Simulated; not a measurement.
{"reaction": "GeH2(py) → GeH2 + pyridine", "what": "Loss of py from dihydrido(pyridine)germanium as a neutral molecule, in the gas", "ligands": {"py": "pyridine"}, "about": "Each species is calculated as one uncharged molecule in vacuum, in its lowest form found, whatever its form in a real solid, liquid or vapour. Molecules are chosen to fill series, and some have never been made.", "series": ["Loss of py from MH2(py) as a neutral molecule, in the gas", "Loss of L from GeH2L as a neutral molecule, in the gas"], "method": {"program": "The DFT code, in Gaussian basis sets, with all electrons and scalar relativity (X2C).", "structures": "Shapes, conformers and spins were searched with the learned potential OrbMol-v2. The lowest few of each spin were then relaxed in PBE0-D3(BJ), which also gave the harmonic vibrations. That used x2c-TZVPPall on C and H, and the energies' basis on other atoms.", "energies": "Single points on those structures, each with a search for lower electronic states, in x2c-TZVPPall (quadruple zeta from K on) with added diffuse functions, and with no counterpoise correction. Open shells are unrestricted, and so is a singlet where that lowers it. Each species has the spin that is lowest in ωB97M-V, which is the main method. ωB97M(2) is a double hybrid.", "CCSD(T)": "On restricted Hartree–Fock orbitals, in x2c-TZVPPall, plus MP2's change on going to x2c-QZVPPall with added diffuse functions. Hf to Hg instead have cc-pwCVTZ-PP and cc-pwCVQZ-PP, with core potentials. The valence is correlated, with any shells just under it, and the rest is frozen. It isn't extrapolated to a complete basis.", "thermal_terms": "An ideal gas at 1 bar, of rigid rotors with PBE0-D3(BJ)'s unscaled harmonic vibrations. The entropy of modes under about 100 cm⁻¹ is damped by Grimme's formula. Only one conformer counts, so entropies and free energies of floppy molecules are rough. All the methods share these terms, and the spin–orbit shift.", "charges_and_bond_orders": "Intrinsic charges and spin populations come from the DFT code's own form of intrinsic atomic orbitals, and bond orders are Wiberg–Mayer indices in similar orbitals.", "spin_orbit_coupling": "Only degenerate radicals' first-order lowering is counted, from their PBE0 orbitals, or for a free atom from the DFT code's built-in PBE atom."}, "check_against_measurements": "This reaction counts as unchecked, as the check had too few cases like it. On 25 measured binding enthalpies of neutral ligands (mostly CO on transition metals, and amines and ethers on group 13), ωB97M-V is off by a mean of 13 kJ/mol (12%), and misses the marks that were set beforehand.", "check_of_the_search": "Of 139 random reactions that were searched again, with 2.5 times the effort and other random starts, 0 of 263 species and 2 of 32 saddles came out over 4 kJ/mol lower. The largest fall in a barrier was 41 kJ/mol (13%). The reaction enthalpies moved by a mean of 0.1 kJ/mol (0.04%). That leaves out 1 whose repeat hadn't ended.", "products_less_reactants": {"enthalpy_at_298_K_kJ_per_mol": {"ωB97M-V": 101.9, "PBE0-D3(BJ)": 111.4, "r²SCAN-D4": 117.3, "ωB97M(2)": 108.4, "CCSD(T)": 104.4}, "agreement": "The 5 values agree on its sign. They span 15 kJ/mol, or 15% of ωB97M-V's.", "its_parts_kJ_per_mol": {"ωB97M-V electronic energy": 111.9, "spin–orbit shift": 0.0, "PBE0-D3(BJ) zero-point energy": -12.2, "heating to 298 K": 2.2}, "PBE0-D3(BJ)_entropy_at_298_K_J_per_mol_K": 136, "ωB97M-V_Gibbs_energy_at_1_bar_kJ_per_mol": {"298 K": 61, "500 K": 32, "700 K": 4}, "D3(BJ)_dispersion's_part_of_PBE0's_value_kJ_per_mol": 9.5}, "the_broken_bond_in_PBE0-D3(BJ)": {"ligand": "py", "distances_Å": {"Ge–N": 2.13}, "bond_order": 0.52, "relaxed_force_constant_N_per_m": 102, "ligand's_intrinsic_charge_e": 0.29, "ligand's_Bader_charge_e": 0.11, "electronic_energy_to_part_the_unrelaxed_fragments_kJ_per_mol": 123, "their_relaxation_afterwards_kJ_per_mol": {"the rest": 0, "the ligand": -2}}, "ceilings_on_the_rate": {"method": "A rough ceiling, as no path was searched: the equilibrium constant, times the rate at which the two products would rejoin if every collision of hard spheres 5 Å across did so, and at most kT/h. A barrier to rejoining, a change of spin or the need to line up makes the real rate lower, perhaps by powers of ten. It's the forward rate alone, in the high-pressure limit, so a small molecule at a reactor's pressure can be far slower, and a surface far faster. The rates aren't checked against measurements, and an error of 10 kJ/mol changes one 8-fold at 300 °C. The methods share their entropies, whose error can be tenfold too, and isn't in the spread.", "200 °C": {"log10_of_the_rate_per_s": {"ωB97M-V": 5.8, "PBE0-D3(BJ)": 4.7, "r²SCAN-D4": 4.1, "ωB97M(2)": 5.1, "CCSD(T)": 5.5}, "spread_across_methods_in_powers_of_ten": 1.7, "in_ωB97M-V": {"set_by": "the products' parting", "ΔH_kJ_per_mol": 100, "log10_of_the_prefactor_of_exp(−ΔH/RT)_per_s": 16.9}}, "300 °C": {"log10_of_the_rate_per_s": {"ωB97M-V": 7.7, "PBE0-D3(BJ)": 6.9, "r²SCAN-D4": 6.3, "ωB97M(2)": 7.1, "CCSD(T)": 7.5}, "spread_across_methods_in_powers_of_ten": 1.4, "in_ωB97M-V": {"set_by": "the products' parting", "ΔH_kJ_per_mol": 99, "log10_of_the_prefactor_of_exp(−ΔH/RT)_per_s": 16.8}}, "400 °C": {"log10_of_the_rate_per_s": {"ωB97M-V": 9.1, "PBE0-D3(BJ)": 8.4, "r²SCAN-D4": 7.9, "ωB97M(2)": 8.6, "CCSD(T)": 8.9}, "spread_across_methods_in_powers_of_ten": 1.2, "in_ωB97M-V": {"set_by": "the products' parting", "ΔH_kJ_per_mol": 98, "log10_of_the_prefactor_of_exp(−ΔH/RT)_per_s": 16.7}}}, "species": [{"species": "GeH2(py)", "name": "dihydrido(pyridine)germanium", "formula": "C5H7GeN", "spin": "singlet", "starts_relaxed": {"by the learned potential": 40, "by DFT, until clearly higher": 1}, "in_PBE0-D3(BJ)": {"bonds_to_the_centre": [{"ligand": "H", "count": 2, "distances_Å": {"Ge–H": 1.593}, "bond_order": 0.96, "relaxed_force_constant_N_per_m": 202, "ligand's_intrinsic_charge_e": -0.13}, {"ligand": "py", "count": 1, "distances_Å": {"Ge–N": 2.13}, "bond_order": 0.52, "relaxed_force_constant_N_per_m": 102, "ligand's_intrinsic_charge_e": 0.29}], "angles_degrees": {"H–Ge–H": [92], "H–Ge–N": [88]}, "centre's_charge_e": {"intrinsic": -0.03, "Bader": 0.75}, "dipole_moment_D": 6.48, "highest_filled_level_eV": -5.44, "orbital_gap_eV": 3.48, "zero_point_energy_kJ_per_mol": 274.9, "entropy_at_298_K_J_per_mol_K": 365, "strongest_harmonic_infrared_bands_[cm⁻¹,km/mol]": [[692, 103], [719, 60], [904, 58], [1494, 46], [1860, 723]], "atoms_Å": "Ge 0.000 0.000 0.000; H -0.544 1.292 -0.755; H 0.268 -0.751 -1.379; C 2.456 1.259 -1.316; C 3.727 1.790 -1.412; C 4.505 1.875 -0.268; C 3.982 1.425 0.932; C 2.701 0.904 0.944; N 1.957 0.826 -0.158; H 1.799 1.167 -2.171; H 4.096 2.130 -2.370; H 5.505 2.287 -0.312; H 4.552 1.471 1.850; H 2.236 0.532 1.849"}}, {"species": "GeH2", "name": "germylene", "formula": "H2Ge", "spin": "singlet", "spins_tried": ["singlet", "triplet"], "starts_relaxed": {"by the learned potential": 18, "by DFT, until clearly higher": 6}, "in_PBE0-D3(BJ)": {"bonds_to_the_centre": [{"ligand": "H", "count": 2, "distances_Å": {"Ge–H": 1.589}, "bond_order": 0.99, "relaxed_force_constant_N_per_m": 214, "ligand's_intrinsic_charge_e": -0.1}], "angles_degrees": {"H–Ge–H": [91]}, "centre's_charge_e": {"intrinsic": 0.2, "Bader": 0.81}, "dipole_moment_D": 0.24, "highest_filled_level_eV": -6.96, "orbital_gap_eV": 3.93, "zero_point_energy_kJ_per_mol": 28.4, "entropy_at_298_K_J_per_mol_K": 220, "strongest_harmonic_infrared_bands_[cm⁻¹,km/mol]": [[932, 56], [1906, 318], [1917, 357]], "atoms_Å": "Ge 0.000 0.000 0.000; H 1.074 0.072 -1.170; H 0.936 -0.985 0.825"}}, {"species": "pyridine", "name": "pyridine", "formula": "C5H5N", "smiles": "c1ccncc1", "spin": "singlet"}], "run_times": ["search over shapes, conformers and spins, with the learned potential OrbMol-v2, 3 runs (3 to 14 atoms): 12 to 81 s each on 4 vCPUs (AMD EPYC).", "PBE0-D3(BJ) relaxations and vibrations, in the DFT code (14 atoms): 103 s on 8 vCPUs (AMD EPYC).", "single points in four functionals, with PBE0's charges and bond orders, in the DFT code (14 atoms): 117 s on 8 vCPUs (AMD EPYC).", "PBE0-D3(BJ) relaxations and vibrations, in the DFT code, 2 runs (3 to 11 atoms): 23 to 26 s each on 4 vCPUs (AMD EPYC).", "single points in four functionals, with PBE0's charges and bond orders, in the DFT code, 2 runs (3 to 11 atoms): 13 to 44 s each on 4 vCPUs (AMD EPYC).", "CCSD(T) in a triple-zeta basis, and MP2 in a quadruple-zeta one, in the DFT code, 2 runs (11 to 14 atoms): 17 to 143 s each on 16 vCPUs (AMD EPYC).", "CCSD(T) in a triple-zeta basis, and MP2 in a quadruple-zeta one, in the DFT code (3 atoms): 5 s on 4 vCPUs (AMD EPYC).", "PBE0-D3(BJ) single points of the two unrelaxed fragments, in the DFT code (3 atoms): 11 s on 4 vCPUs (AMD EPYC)."]}